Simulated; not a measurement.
{"formula": "Mg3Se2S", "space_group": "Cc", "property": "point defect", "of": {"defect": "Li on Mg's site", "site": ["Mg", "4a", 0.0176, 0.4162, 0.0138]}, "method": {"name": "DD-RSH-CAM supercell at one k-point, with the atoms held where r²SCAN+rVV10 left them after a search in PBEsol, and corrected for its size", "program": "VASP 6.6.1, with our DFT code for the band gap and the permittivities, and pydefect 0.10.1 for the correction", "known_error": "Four deep acceptors' levels were 0.4 to 1.2 eV deeper than measured."}, "notes": ["VASP then ran DD-RSH-CAM on four of the defect's structures and on the perfect cell, with the atoms held. Those are the states that were stable in r²SCAN or might become so, and the hybrid hasn't tested any other charge. The valence-band top is the perfect cell's highest level, moved by r²SCAN's step from its k-point to the true top, and the gap of 4.8 eV is DD-RSH-CAM's by our DFT code. DD-RSH-CAM's share of exact exchange falls from 100% at short range to 24% at long range, which is the inverse of the crystal's electronic permittivity, and is half way between at 0.4 Å.", "This Li has no valence electron left to give once the defect's charge is −1, so at +1 the further holes are on the host's atoms. Only the nearest neighbours are listed, so longer bonds may be left out.", "The remaining notes are on the crystal's structure and ground state.", "The gap in r²SCAN+rVV10 is typically 20 to 30% too narrow, by our tests."], "caution": "Some of these results are doubtful; see the notes after them.", "values": {"host_band_gap_eV": 4.81, "stable_charges": [1, 0, -1], "further_charges_may_be_stable": true, "transition_levels": [{"charges": "+1/0", "above_valence_band_eV": 0.56, "below_conduction_band_eV": 4.25}, {"charges": "0/-1", "above_valence_band_eV": 1.31, "below_conduction_band_eV": 3.5}]}, "structure": {"cell": {"a": 7.143, "b": 12.379, "c": 7.138, "beta": 109.4}, "sites": [["Mg", "4a", 0, 0.0774, 0], ["Mg", "4a", 0.0032, 0.2436, 0.5133], ["Mg", "4a", 0.0176, 0.4162, 0.0138], ["Se", "4a", 0.3811, 0.0839, 0.1337], ["Se", "4a", 0.3824, 0.2525, 0.6336], ["S", "4a", 0.3818, 0.4186, 0.1342]], "relaxed_in": "r²SCAN+rVV10", "starting_structure": "a calculated one from the Alexandria database"}, "ground_state": {"method": "r²SCAN+rVV10", "program": "our DFT code", "energy_above_hull_meV_per_atom": 39, "magnetic_order": "none"}, "notes_on_the_results": {"notes": ["Charges from +3 to −1 were calculated, in a supercell of 48 atoms whose images lie 10.9 Å apart. There, at one mean-value k-point, away from Γ, VASP relaxed 19 defect structures with PBEsol, and then, with r²SCAN+rVV10, the best at each charge that the defect held. A relaxation stops, often at its first step in the second functional, once it is predicted to gain under 4 meV more in the first or 8 meV in the second, and that gain is counted. One that runs out of steps may have up to 50 meV left. The size correction (after Kumagai and Oba) uses a static permittivity of 6.5. Of three sites it is on the one that is lowest at a charge of −1, by 0.00 and 0.01 eV in PBEsol. Its other charges were started only there, and on another site its levels may differ.", "As the Fermi level rises through the gap, the defect's charge goes from +1 to 0, then −1. (+1/0) lies 0.56 eV above the valence-band top and 4.25 eV below the conduction-band bottom. (0/−1) lies 1.31 eV above the valence-band top and 3.50 eV below the conduction-band bottom.", "Counting from the valence-band top, the study from r²SCAN+rVV10's energies, in HSE06's gap of 3.8 eV, has (0/−1) at 1.33 eV. That puts (0/−1) 2.52 eV below HSE06's conduction-band bottom. That study's energy at a charge of 0 isn't plain r²SCAN's, whose self-interaction tends to spread a carrier. The trapped hole's energy is taken from its orbital, as calculated in the same structure without that carrier.", "At a charge of −1, it has 1 S at 2.42 Å and 3 Se at 2.51 to 2.54 Å, where Mg had 1 S at 2.45 Å and 3 Se at 2.56 Å. At a charge of 0, with one unpaired electron and 74% of the atoms' spin on one Se, it has 1 S at 2.34 Å and 2 Se at 2.48 Å, where Mg had 1 S at 2.45 Å and 3 Se at 2.56 Å (of which 1 Se is now 3.05 Å away). At a charge of +1, it has 3 Se at 2.45 to 2.51 Å and 1 S at 2.55 Å, where Mg had 1 S at 2.45 Å and 3 Se at 2.56 Å, and 2 S atoms have moved 1.0 to 1.1 Å off their sites, and two S have formed a bond of 2.14 Å.", "With self-interaction taken out, the study in r²SCAN traps a hole 1.33 eV from the valence-band top, at a charge of 0. Methods can differ by half an eV or more on such a carrier, even on one structure.", "No starting structure put a second hole into the first one's distortion, so a state with two may lie lower than any here, which would deepen its level or add one.", "In the study in r²SCAN, the last hole at a charge of +1 is bound hardly more deeply, if at all, than one that traps itself in the perfect crystal, which gains perhaps 0.17 eV with its self-interaction avoided. So it may belong or pass to the host, and that charge may not be stable."]}, "run_times": {"this_property": ["Our DFT code, r²SCAN DFPT permittivity and Born charges with their ground state (12 atoms, 36 k-points, further k-points of its own for the field's response): 87 s on 4 vCPUs (Intel Xeon Platinum 8259CL).", "Our DFT code, RPA@r²SCAN dielectric matrix at one q-point with its ground state (12 atoms, 3 k-points, 1,242 empty bands, 150 eV screening cutoff): 40 s on 16 vCPUs (AMD EPYC).", "Our DFT code, DD-RSH-CAM single point (12 atoms, 3×3×3 k-mesh): 36 s on 16 vCPUs (AMD EPYC).", "Our DFT code, DD-RSH-CAM's screened stand-in single point with band energies (12 atoms, 3×3×3 k-mesh, bands at 3 k-points): 75 s on 16 vCPUs (AMD EPYC).", "Our DFT code, r²SCAN single point (12 atoms, 36 k-points): 11 s on 4 vCPUs (Intel Xeon Platinum 8488C).", "Our DFT code, r²SCAN single point (12 atoms, 135 k-points): 3 s on one H100 GPU.", "Our DFT code, r²SCAN single point with band energies, 3 runs (12 atoms): from 11 s (36 k-points, bands at 13 k-points) to 34 s (36 k-points, bands at 78 k-points) on 4 vCPUs, summing to 62 s.", "Our DFT code, HSE06 single point with band energies (12 atoms, 3×3×3 k-mesh, bands at 3 k-points): 65 s on 16 vCPUs (AMD EPYC).", "Our DFT code, r²SCAN DFPT Γ-point phonons, permittivity and Born charges with their ground state (12 atoms, 36 k-points, further k-points of its own for the field's response): 52 s on 16 vCPUs (AMD EPYC).", "pydefect, finite-size charge corrections, 30 runs: 2 to 4 s each on 4 vCPUs, summing to 73 s.", "Its runs, timed or not, include those on the perfect crystal, and the semilocal search for the defect's structures."]}}